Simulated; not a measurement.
{"formula": "Cu2NiSn", "space_group": "Pmmn", "property": "optical response and colour of a metal", "method": {"name": "r²SCAN", "program": "dft", "known_error": "In our tests on 21 metals, its reflectance near 633 nm missed the measured one by 4 percentage points in the median, but by 19 to 28 in copper, TiN and AuAl₂, and in an earlier test by 38 in VN."}, "notes": ["The spectrum is that of independent particles, without local fields or spin–orbit coupling. The free electrons' damping isn't calculated, but taken as 0.1 eV. The transitions between bands are smeared by 0.1 eV, and their lifetimes, which would smooth peaks and dips, are left out.", "A reflectance is a flat surface's at normal incidence, and the colour is that of its mirror reflection in daylight. They and ε are means over polarisations. The film is free-standing and has that mean ε, and the sunlight is AM1.5G. The sphere is far smaller than the wavelength, and a value for a range is a mean over photon energy. The dip is the lowest clear local minimum from 390 to 750 nm, and its place is only rough.", "r²SCAN puts the filled d bands of Cu too high, so any transitions from them begin too low, in a true metal by some tenths of an eV.", "The lowest plasmon is taken as the first energy at which ε₁ rises through zero with an ε₂ under 2, or under 5 if that zero is sharp. The strongest peak of energy loss can lie far higher. Over 8 eV ε₁ often grazes zero, so the plasmon can be many eV wide, and another zero could have counted. Its energy hasn't been tested against measurement."], "values": {"unscreened_plasma_energy_of_free_electrons_eV": 6.45, "least_unscreened_plasma_energy_over_polarisations_eV": 5.77, "polarisation_of_plasmon_and_onset": "along a", "lowest_plasmon_eV": 15.02, "interband_onset_eV": null, "reflectance_percent": {"450 nm": 53, "550 nm": 43, "633 nm": 51, "650 nm": 53}, "permittivity_at_633_nm": {"ε1": -3.4, "ε2": 10}, "dip_in_reflectance": {"wavelength_nm": 550, "reflectance_percent": 43}, "interband_ε2": {"0.5 eV": 51, "0.75 eV": 41, "1 eV": 21, "1.25 eV": 14, "1.5 eV": 12, "2 eV": 9.9, "3 eV": 12, "5 eV": 9.5}, "plasmonic_quality_−ε1/ε2_at_633_nm": 0.33, "colour_CIELAB": {"L*": 73, "a*": 7, "b*": -7, "C*": 10}, "sunlight_absorbed_by_an_opaque_piece_percent": 35, "daylight_through_a_10_nm_film_percent": 36, "width_of_hyperbolic_range_eV": 0.0, "absorption_of_a_small_sphere_in_water_um2_per_um3": {"400 to 700 nm": 19, "700 to 1350 nm": 5.5}, "mean_interband_ε2_from_800_to_2500_nm": 26}, "structure": {"origin_choice": 2, "cell": {"a": 4.292, "b": 5.239, "c": 4.768}, "sites": [["Cu", "4e", 0.25, 0.0011, 0.1451], ["Ni", "2a", 0.25, 0.25, 0.6673], ["Sn", "2b", 0.25, 0.75, 0.6472]], "relaxed_in": "r²SCAN", "starting_structure": "a calculated one from the Open Quantum Materials Database"}, "ground_state": {"method": "r²SCAN", "program": "dft", "energy_above_hull_meV_per_atom": 88, "magnetic_order": "none"}, "notes_on_the_results": {"notes": ["The free electrons' plasma energy is 6.45 eV (7.4 along a, 6.0 along b and 5.8 along c). The plasmon is given for light polarised along a, where the crystal conducts best. That polarisation's ε₁ first rises through zero at 2.23 eV, but with an ε₂ of 12 that is too damped to count as a plasmon. The lowest zero that is sharp, or has little loss, is the plasmon at 15.02 eV.", "Up to 8 eV, the mean ε₂ of the transitions between bands has local peaks of 17 at 2.7 eV and 10 at 4.6 eV. For light polarised along a, the ε₂ of the transitions between bands is already over 1 at 0.3 eV, the lowest energy that is looked at, so no onset is given. A clear window, in which it stays under 1 just above the plasmon, is looked for only where the plasmon lies under 5 eV.", "At 633 nm, depending on the polarisation, it reflects 51% along a, 53% along b and 49% along c, a contrast of 4 points.", "Between 0.5 and 5 eV, a small sphere of it in water absorbs with its most prominent peak at 2.04 eV, where its cross-section for each volume is 21 μm² per μm³ and ε is −2.8 + 10i for the polarisation that absorbs most. By 5 eV that cross-section has risen further, to 54. The sphere's plasmon needs ε₁ near −3.5 and a small ε₂.", "From 4.58 eV to 4.88 eV, ε₁ is negative for one polarisation and positive for another, and that is the widest of several such stretches. But to count as hyperbolic it has to be larger in size than ε₂ in both, and no such range is 0.05 eV wide. Within that stretch it comes nearest at 4.76 eV, where ε is 0.43 + 9.1i along a, −1.1 + 10i along b and −0.43 + 10i along c."]}, "run_times": {"this_property": ["r²SCAN single point with independent-particle optics (8 atoms, 560 k-points, 280-point k-mesh for the optics, 117 bands, k·p interpolation between the k-points): 2.0 min on 4 vCPUs (AMD EPYC)."]}}